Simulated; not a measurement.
{"formula": "SrCm2O4", "space_group": "Cmcm", "property": "relaxed structure and formation energy", "method": {"name": "r²SCAN", "program": "dft", "known_error": "On compounds of Pa to Cm in our tests, with or without rVV10, it missed over 50 measured formation enthalpies by 0.07 to 0.08 eV per atom and 147 volumes by 2.2% on average."}, "notes": ["DFT took every step of the relaxation. No distortion of lower symmetry was looked for, except any that an order of spins or orbitals brings, so the crystal may be unstable against one.", "The values with spin–orbit coupling rest on a further run, with no atom moved and the spins started along c. All the others leave it out. With Pa to Cm we haven't tested the coupling's effect on the formation energy against measurement, and it can differ much between functionals and between programs.", "The hull is built from a list of measured and predicted phases of these elements, in the same method. Most of those were relaxed by a learned potential and then loosely by DFT, which in a few left the potential's cell as it was.", "In our tests the cohesive energies of Th to Cm missed by up to 1 eV per atom.", "The density takes Cm's mass number as 247.", "A label such as O1 counts that element's sites, in the structure's order.", "Nearly all the compounds of Cm from which the hull is built are copies of like elements' compounds, so a missing competing phase is likelier than usual.", "Curium has no stable isotope, so this crystal is radioactive.", "The gap in r²SCAN is typically 20 to 30% too narrow, by our tests.", "With spin–orbit coupling a gap in r²SCAN is usually too narrow, so it needn't be nearer the real one than the gap without.", "r²SCAN can choose the wrong magnetic order, or give one to a crystal that really has none."], "caution": "Some of these results are doubtful; see the notes after them.", "values": {"formation_energy_eV_per_atom": -3.309, "energy_above_hull_meV_per_atom": 41, "cohesive_energy_eV_per_atom": 6.27, "band_gap_eV": 2.45, "gap_is_direct": false, "least_direct_gap_eV": 2.46, "density_g_per_cm3": 9.48, "volume_Å3_per_atom": 16.15, "magnetic_order": "antiferromagnetic", "kind_of_order_is_decided_in_this_method": true, "net_moment_μB_per_formula_unit": 0.0, "formation_energy_with_spin_orbit_eV_per_atom": -3.295, "band_gap_with_spin_orbit_eV": 1.92, "dimensions_of_bonding": 3, "is_polar": false, "nearest_neighbours_Å": {"Cm–O": 2.27, "Sr–O": 2.45}, "neighbours": {"Sr": "8 O (2 at 2.45, 4 at 2.71 and 2 at 3.13 Å)", "Cm": "6 O at 2.27 to 2.45 Å [CmO₆ octahedron, angles 81 to 99°]", "O1": "4 Cm at 2.45 Å and 2 Sr at 3.13 Å", "O2": "2 Cm at 2.27 Å and 2 Sr at 2.45 Å", "O3": "3 Cm (2 at 2.36 and 1 at 2.42 Å) and 2 Sr at 2.71 Å"}, "shortest_distances_of_other_pairs_Å": {"Sr–Sr": 3.45, "Cm–Cm": 3.45, "Sr–Cm": 3.54}, "lowest_mixture_of_other_formulas": [{"formula": "Cm2O3", "space_group": "Ia-3", "share_of_atoms": 0.714, "formation_energy_eV_per_atom": -3.499, "structure_is_by_analogy": true}, {"formula": "SrO", "space_group": "Fm-3m", "share_of_atoms": 0.286, "formation_energy_eV_per_atom": -2.976, "structure_is_from": "the Materials Project"}], "energy_above_that_mixture_meV_per_atom": 41}, "structure": {"cell": {"a": 3.455, "b": 11.516, "c": 11.367}, "sites": [["Sr", "4c", 0, 0.1141, 0.25], ["Cm", "8f", 0, 0.3681, 0.0745], ["O", "4a", 0, 0, 0], ["O", "4c", 0, 0.463, 0.25], ["O", "8f", 0, 0.266, 0.6117]], "relaxed_in": "r²SCAN", "before_relaxation": {"source": "a guess, made by putting other elements into another crystal's structure, with its cell estimated from like compounds, by learned potentials and a fit to DFT's volumes", "space_group": "Cmcm", "cell": {"a": 3.468, "b": 11.561, "c": 11.365}, "sites": [["Sr", "4c", 0, 0.1119, 0.25], ["Cm", "8f", 0, 0.3673, 0.0737], ["O", "4a", 0, 0, 0], ["O", "4c", 0, 0.4616, 0.25], ["O", "8f", 0, 0.2641, 0.6105]]}}, "notes_on_the_results": {"notes": ["Through its 8 O, Sr shares faces with 2 Sr, edges with 10 Cm, and corners with 2 Sr and 4 Cm. Through its 6 O, Cm shares edges with 5 Sr and 5 Cm, and corners with 2 Sr and 3 Cm (Cm–O–Cm 123 to 180°).", "The formation energy is relative to fcc Sr (ferromagnetic in r²SCAN, unlike the real metal; the moments lower that metal by about 8 meV per Sr atom), antiferromagnetic distorted double hcp Cm and O₂ molecules.", "Another structure of this formula, one built by analogy with a form of SrNd₂O₄, in space group Pnma, lies 31 meV per atom below the crystal. That structure has a formation energy of −3.340 eV per atom and 15.5 Å³ per atom, and is listed with 28 atoms in its primitive cell. On its own mesh of k-points, that structure's gap is 2.7 eV in r²SCAN (a full calculation may find another magnetic order, and a gap that differs by about 1 eV).", "The relaxed crystal is itself among the listed phases, one built by analogy with a form of SrSm₂O₄.", "In rougher runs, whose k-points may differ, another magnetic order lies only 2.9 meV per Cm above the one that is given, and has a gap in r²SCAN that is about 0.3 eV narrower.", "The band gap is indirect, from a point near k = (0.07, 1, 0) to the zone-boundary point k = (0, 1, 0). At their nearest, the two edges' k-points lie 0.12 Å⁻¹ apart. The least direct gap lies at the zone-boundary point k = (0, 1, 0). Here k is in the reciprocal axes of the conventional cell."]}, "run_times": {"relaxation_and_ground_state": ["r²SCAN single point, 14 runs (spin-polarised): from 35 s (14 atoms, 24 k-points, light settings) to 1.9 min (28 atoms, 12 k-points, light settings) on 4 vCPUs (Intel Xeon), summing to 15 min.", "r²SCAN single point, 2 runs (14 atoms, 192 k-points, spin-polarised): 37 to 60 s each on 16 vCPUs (Intel Xeon).", "r²SCAN relaxation (14 atoms, 48 k-points, spin-polarised, 7 steps): 71 s on 16 vCPUs (Intel Xeon).", "r²SCAN single point with band energies, 2 runs (14 atoms, 192 k-points, spin-polarised): 89 s (bands at 17 k-points) and 90 s (bands at 71 k-points) on 16 vCPUs (Intel Xeon).", "r²SCAN single point with band energies (14 atoms, 24 k-points, bands at 12 k-points, spin-polarised): 1.8 min on 4 vCPUs (Intel Xeon).", "r²SCAN+SOC single point with band energies, 2 runs (14 atoms, 24 k-points): 1.8 min (bands at 12 k-points) and 9.4 min (with a search for the band edges over many further k-points) on 16 vCPUs (Intel Xeon).", "Together these used 5.6 vCPU-hours."]}}